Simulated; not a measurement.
{"title": "The resistivity that dilute Be adds to Mo", "method": "Plane-wave PAW DFT in our DFT code, at 570 eV with a Fermi–Dirac smearing of 0.1 eV. In a small cell of 64 sites, r²SCAN relaxed each defect from one or more shaken starts with no symmetry, and the lowest end was searched for lower electronic and magnetic states in each functional but LAK, which is run without spin, and only where r²SCAN finds no moment. A moment that gains under 0.01 eV is dropped. That form, and up to two within 0.2 eV of it, were then relaxed with their symmetry held in a large cell of 216 sites at the crystal's own lattice, which chose between them. The resistivity is that of a lone defect in the infinite metal, to all orders in the large cell's self-consistent potential (on 4×4×4 k-points), and is averaged over its equivalent sites and orientations. One at.% is one defect for each 100 of the crystal's atoms. PBEsol, RPBE and LAK take the same structure, scaled to their own volume of the crystal. It's the cold, dilute limit, with no phonons, clusters or Kondo effect, and with no spin–orbit coupling unless that is named.", "our tests": "In our r²SCAN tests on about ten symmetric defects in six good metals, a denser mesh or a smearing of 0.04 eV changed the resistivity by at most 2%, and a cell of half the size by at most 4% (or 5% for one very weak scatterer). On 28 impurities' places, about twice as many fresh starts of the same kinds found nothing lower by more than about 0.01 eV, but other kinds of start often did. The functionals' spread is no bound on the error. Where H, B, C, N, O, F, P, S, Cl or Ar stands for a host atom, it was also searched from farther off that site. That found a lower form or pair at about one site in five, as their records say. Other guests had that search only in a few roomy hosts. About 600 of the searched sites also had a wider search in VASP, which led to a still lower form or pair at about 4% of them, so some of the rest probably have one too.", "lab check": "This method passed its lab check on elemental metals. The main method differed from the measured residual resistivities of 67 solutes and vacancies, in 12 elemental metals, by 30% on average, where our limit for passing is 35%. The 6 vacancies were off by a factor of 1.6 on average (5 too high), and the 12 solutes in cobalt by a factor of 1.6 on average (11 too low). The worst was a magnetic solute, too low by a factor of 4.9 in r²SCAN, but within a quarter in three other functionals. The main method differed from 6 less certain values, among them Ru's only two, by a factor of 2.3 on average. We found no measurement for Rh, Ir or a compound.", "host": {"formula": "Mo", "structure": "bcc", "space group": "Im-3m (229)", "a, b and c in r²SCAN, Å": [3.151, 3.151, 3.151]}, "defects": [{"defect": "Be on the Mo site", "the added resistivity in the dilute limit, in µΩ·cm per at.%, as a mean over directions": {"r²SCAN": 5.45, "PBEsol": 5.09, "RPBE": 5.29, "LAK": 6.08}, "the methods' range, as % of their mean": 18, "that resistivity from the small cell, in r²SCAN": {"relaxed": 5.55, "with the host's atoms left on their sites": 5.48}, "the relaxed defect, in r²SCAN": {"nearest atoms' distances from it, Å (and those of their sites in the perfect crystal)": ["8 Mo at 2.73 (2.73)", "6 Mo at 3.09 (3.15)"], "largest move of a host atom, Å": 0.06, "swelling of the crystal at a fixed number of sites, Å³, from the stress": -5.2, "Bader charge, e": 0.71}, "search": {"starts": 1}, "doubts": ["Some of these results are doubtful; see the notes after them."], "notes_on_the_results": {"doubts": ["Its r²SCAN energy of formation is about 0.3 eV lower than in the small cell, and so may not have converged."]}}], "series": ["The resistivity of Be in place of an atom in conductors for wiring", "The resistivity of foreign atoms on the Mo site of Mo"], "structures, in r²SCAN": {"crystal": {"primitive vectors, Å": [[-1.5755, 1.5755, 1.5755], [1.5755, -1.5755, 1.5755], [1.5755, 1.5755, -1.5755]], "atoms, Å": ["Mo 0 0 0"], "supercell, in primitive vectors": [[6, 0, 0], [0, 6, 0], [0, 0, 6]]}, "Be on the Mo site": {"place in the crystal, Å": [0.0, 0.0, 0.0], "nearest atoms, from there": ["Be 0 0 0", "Mo 1.576 1.576 -1.576", "Mo -1.576 -1.576 1.576", "Mo 1.576 -1.576 1.576", "Mo -1.576 1.576 -1.576", "Mo -1.576 1.576 1.576", "Mo 1.576 1.576 1.576", "Mo 1.576 -1.576 -1.576", "Mo -1.576 -1.576 -1.576", "Mo 3.091 0 0", "Mo -3.091 0 0", "Mo 0 3.091 0", "Mo 0 0 3.091", "Mo 0 -3.091 0", "Mo 0 0 -3.091", "Mo 0 -3.15 3.15", "Mo 0 3.15 -3.15", "Mo -3.15 0 3.15", "Mo 3.15 3.15 0", "Mo 3.15 0 3.15", "Mo -3.15 3.15 0", "Mo 0 3.15 3.15", "Mo 0 -3.15 -3.15", "Mo 3.15 0 -3.15", "Mo 3.15 -3.15 0", "Mo -3.15 0 -3.15", "Mo -3.15 -3.15 0"]}}, "run_times": ["r²SCAN relaxation of the perfect crystal in our DFT code (1 atoms): 5 s on 8 vCPUs (AMD EPYC).", "r²SCAN relaxations from several starts, without symmetry, in our DFT code (64 atoms): 2,394 s on 16 vCPUs (Intel Xeon).", "r²SCAN search for lower electronic states in our DFT code (64 atoms): 898 s on 16 vCPUs (Intel Xeon).", "PBEsol stresses of the perfect crystal, for its volume, in our DFT code (1 atoms): 10 s on 8 vCPUs (AMD EPYC).", "PBEsol search for lower electronic states in our DFT code (64 atoms): 407 s on 16 vCPUs (Intel Xeon).", "RPBE stresses of the perfect crystal, for its volume, in our DFT code (1 atoms): 6 s on 8 vCPUs (AMD EPYC).", "RPBE search for lower electronic states in our DFT code (64 atoms): 196 s on 16 vCPUs (AMD EPYC).", "r²SCAN relaxation in our DFT code (216 atoms): 278 s on 16 vCPUs (Intel Xeon Platinum 8488C).", "r²SCAN residual resistivity in our DFT code, 3 runs (64 to 216 atoms): 58 to 374 s each on 16 vCPUs (AMD EPYC, AMD EPYC 9755).", "PBEsol residual resistivity in our DFT code (216 atoms): 524 s on 16 vCPUs (Intel Xeon 6975P-C).", "RPBE residual resistivity in our DFT code (216 atoms): 681 s on 16 vCPUs (AMD EPYC 9755).", "LAK stresses of the perfect crystal, for its volume, in our DFT code (1 atoms): 7 s on 8 vCPUs (AMD EPYC).", "LAK residual resistivity in our DFT code, in which at least one calculation stopped for want of memory: 585 s on 16 vCPUs (Intel Xeon).", "LAK residual resistivity in our DFT code (216 atoms): 28 s on one H100.", "r²SCAN single point on the perfect supercell in our DFT code, 2 runs (64 to 216 atoms): 11 to 58 s each on 16 vCPUs (AMD EPYC).", "PBEsol single point on the perfect supercell in our DFT code (216 atoms): 51 s on 16 vCPUs (AMD EPYC).", "RPBE single point on the perfect supercell in our DFT code (216 atoms): 58 s on 16 vCPUs (AMD EPYC).", "r²SCAN stresses of the perfect crystal, for its volume, in our DFT code (1 atoms): 6 s on 8 vCPUs (AMD EPYC)."]}